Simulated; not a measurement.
{"formula": "Co3Pt5", "space_group": "Cmmm", "property": "Bader charges", "method": {"name": "r²SCAN, with Bader's analysis of the density", "program": "our DFT code", "known_error": "In our tests on over 100 crystals, our DFT code's and VASP's mean charges of an element differed by 0.01 e in the median, and by about 0.3 e at most, in perchlorates, where our DFT code's match a calculation with all the electrons."}, "notes": ["Sites are numbered by element in the order of the structure's list, and are given only where an element's atoms differ by 0.05 e or more.", "A Bader charge is not an oxidation state: in a salt it's usually smaller, and in an alloy it also counts how the atoms share the space.", "Our own script averages the atoms' charges, and gives any maximum of the density on a bond between two like atoms of a non-metal or metalloid to those atoms.", "Electrons between the atoms, as in an electride, count as an atom's unless the density has a maximum there.", "The values leave out spin–orbit coupling.", "The remaining notes are on the crystal's structure and ground state.", "r²SCAN puts the magnetic metals Cr, Fe and Co too low in energy beside many of their compounds, so one that has been made can seem unstable, most of all where that element is among its competing phases.", "r²SCAN can give a metal moments that are too large, or that the real one lacks, and can choose the wrong order."], "caution": "The crystal's structure or ground state is in some doubt; see the notes after the results.", "structure": {"cell": {"a": 7.619, "b": 7.713, "c": 3.814}, "sites": [["Co", "2a", 0, 0, 0], ["Co", "4j", 0, 0.25, 0.5], ["Pt", "2b", 0.5, 0, 0], ["Pt", "4e", 0.25, 0.25, 0], ["Pt", "4h", 0.2369, 0, 0.5]], "relaxed_in": "r²SCAN", "starting_structure": "a calculated one, made by putting other elements into a structure from the Materials Project or the Crystallography Open Database and relaxing it with the learned potential PET-OMat"}, "values": {"mean_charges_e": {"Co": 0.66, "Pt": -0.4}, "charges_of_unlike_sites_e": {"Co1": 0.59, "Co2": 0.7, "Pt1": -0.28, "Pt2": -0.42, "Pt3": -0.43}, "mean_basin_volumes_Å3": {"Co": 10.0, "Pt": 16.4}}, "ground_state": {"method": "r²SCAN", "program": "our DFT code", "energy_above_hull_meV_per_atom": 16, "magnetic_order": "ferromagnetic"}, "notes_on_the_results": {"notes": ["The remaining notes are on the crystal's structure and ground state.", "Another structure of this formula, one from Alexandria in space group P4/mmm, lies 16 meV per atom below the crystal.", "Spin–orbit coupling takes the ground state's density of states at the Fermi level from 0.62 to 0.81 per eV per atom. So large a change may come from a sharp peak, and is then unreliable."]}, "run_times": {"this_property": ["Our DFT code, r²SCAN single point with Bader charges (8 atoms, 800 k-points, spin-polarised): 46 s on 16 vCPUs (AMD EPYC)."]}}